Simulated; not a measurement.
{"formula": "CsLa2CuS4", "space_group": "Cmcm", "property": "Bader charges", "method": {"name": "r²SCAN+rVV10, with Bader's analysis of the density", "program": "our DFT code", "known_error": "In our tests on over 100 crystals, our DFT code's and VASP's mean charges of an element differed by 0.01 e in the median, and by about 0.3 e at most, in perchlorates, where our DFT code's match a calculation with all the electrons."}, "notes": ["Sites are numbered by element in the order of the structure's list, and are given only where an element's atoms differ by 0.05 e or more.", "A Bader charge is not an oxidation state: in a salt it's usually smaller, and in an alloy it also counts how the atoms share the space.", "Our own script averages the atoms' charges, and gives any maximum of the density on a bond between two like atoms of a non-metal or metalloid to those atoms.", "The remaining notes are on the crystal's structure and ground state.", "r²SCAN+rVV10 puts Cu's and Ag's filled d levels too high, so such a compound's gap is typically 0.6 to 1.1 eV too narrow, and can close."], "structure": {"cell": {"a": 4.165, "b": 14.574, "c": 14.174}, "sites": [["Cs", "4c", 0, 0.1023, 0.25], ["La", "8f", 0, 0.3655, 0.0592], ["Cu", "4c", 0, 0.8306, 0.25], ["S", "4a", 0, 0, 0], ["S", "4c", 0, 0.415, 0.25], ["S", "8f", 0, 0.2575, 0.6124]], "relaxed_in": "r²SCAN+rVV10", "starting_structure": "a calculated one, made by putting other elements into a structure from the Materials Project or the Crystallography Open Database and relaxing it with the learned potential PET-OMat"}, "values": {"mean_charges_e": {"Cs": 0.79, "La": 1.89, "Cu": 0.46, "S": -1.26}, "charges_of_unlike_sites_e": {"S1": -1.37, "S2": -1.18, "S3": -1.25}, "mean_basin_volumes_Å3": {"Cs": 34.9, "La": 21.3, "Cu": 14.3, "S": 30.8}}, "ground_state": {"method": "r²SCAN+rVV10", "program": "our DFT code", "energy_above_hull_meV_per_atom": 0, "magnetic_order": "none"}, "run_times": {"this_property": ["Our DFT code, r²SCAN+rVV10 single point with Bader charges (16 atoms, 96 k-points): 14 s on 16 vCPUs (AMD EPYC)."]}}